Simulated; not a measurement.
{"material": "amorphous Hf₆₀Y₄₀ oxide", "nominal_atomic_percent": {"Hf": 21.43, "O": 64.29, "Y": 14.29}, "how_its_cells_were_made": "The learned potential PET-MAD-S 1.6 cooled 6 melts of about 98 atoms (starting temperature 4200 to 4500 K) at 93 to 890 K/ps, with its pressure corrected to DFT's, to 45% of their starting temperature, and then to 300 K in a few ps. VASP, in r²SCAN+rVV10 without spin, then relaxed each glass's atoms and volume at 0 K. Springs kept the hot anions from pairing. So fast a quench leaves more disorder than a real glass has, and the composition may really crystallise or unmix.", "cells": 6, "density": {"method": "The volume that VASP's r²SCAN+rVV10 gave after the learned potential's quench.", "known_error": "It was 4% from the measured density (root mean square) in 45 oxide glasses and dense films.", "g_per_cm3": 7.82}, "thermal_conductivity": {"method": "Calculated by the harmonic theory of Allen and Feldman, in r²SCAN+rVV10 without spin, by our plane-wave PAW DFT code. That relaxed each cell's atoms again at its volume, to 0.003 eV/Å, and found its force constants by perturbation theory, at 500 eV and Γ. They were interpolated to 4×4×4 wavevectors, with the long-ranged forces of the Born charges. A mode's diffusivity sums its couplings to the others by the heat flux, and we gave that sum's delta function a Gaussian's standard deviation of 1.1 meV, which is four spacings of the lower half of the modes. The modes have Bose–Einstein statistics, and the structure is frozen at every temperature. Anharmonicity, the long free paths of sound waves, any electrons' heat and a film's interfaces are left out.", "known_error": "It usually reads low, and it failed its check on films. For about 55 bulk oxide glasses at room temperature, it gave a median 0.8 of the measured value, and 0.65 to 1.1 for eight in ten. About a quarter of those were measured as diffusivities, which we multiplied by our own heat capacities. For 19 oxide and nitride films the median was 0.8 too, but that range was 0.5 to 1.6, and it predicted the changes between one laboratory's films no better than assuming none. In–Zn and In–Ga–Zn oxides read 0.45 to 0.75, and no oxide of Hf or Zr could be checked. Other temperatures are nearly unchecked, and the cold values can be much lower still, as Si₃N₄'s was at 100 K.", "numerical_tests": "In tests on three to fourteen oxide cells each, other k-points, a higher cutoff or HSE06 moved the value at 300 K by under 2%. Twice the atoms moved Al₂O₃'s by 2%, and SiO₂'s by −1 ± 8%. VASP's force constants, with our own sum, agreed within 3% in two cells.", "cautions": ["Some of these results are doubtful; see the notes after them."], "at_300_k_w_per_m_k": 0.856, "its_standard_error_over_the_cells": 0.02, "by_cell_at_300_k_w_per_m_k": {"1": 0.859, "2": 0.847, "3": 0.808, "4": 0.829, "5": 0.911, "6": 0.883}, "thermal_diffusivity_at_300_k_mm2_per_s": 0.346, "by_temperature_w_per_m_k": {"100 K": 0.439, "150 K": 0.6, "200 K": 0.717, "250 K": 0.799, "300 K": 0.856, "400 K": 0.926, "500 K": 0.964, "600 K": 0.986}, "notes_on_the_results": {"cautions": ["In cells 2, 4 and 6, some interpolated modes away from Γ are imaginary, and are left out."]}}, "minimum_thermal_conductivity": {"method": "Cahill and Pohl's formula, for comparison, with the speeds of sound from Voigt's averages of VASP's r²SCAN+rVV10 elastic constants. For those a learned potential proposed how the ions follow a strain.", "known_error": "For about 75 oxides and nitrides, the value at 300 K was a median 1.0 times the measured one, and 0.7 to 1.6 for eight in ten. Such cells' Young's moduli average about a fifth under the measured ones, so the speeds are probably a tenth low.", "longitudinal_and_transverse_speeds_km_per_s": [4.84, 2.44], "at_300_k_w_per_m_k": 0.89, "at_high_temperature_w_per_m_k": 0.98}, "thermodynamics": {"method": "Our harmonic sums over the same r²SCAN+rVV10 modes of our DFT code, at constant volume.", "known_error": "They weren't checked against measurements. They leave out anharmonicity, expansion, the glass transition and the configurational entropy.", "heat_capacity_j_per_g_k": {"100 K": 0.136, "150 K": 0.202, "200 K": 0.253, "250 K": 0.29, "300 K": 0.316, "400 K": 0.35, "500 K": 0.368, "600 K": 0.379}, "vibrational_entropy_at_300_k_j_per_k_and_mole_of_atoms": 21.1, "zero_point_energy_mev_per_atom": 64.0}, "vibrations": {"method": "Our sums over the same harmonic r²SCAN+rVV10 modes and Allen–Feldman diffusivities of our DFT code, with the cells pooled. A participation ratio is 1 where all atoms share a mode's energy equally.", "known_error": "They weren't checked against measurements. In four cells of various glasses, VASP's wavenumbers agreed within about 5 cm⁻¹ (root mean square). So small a cell describes the lowest band poorly, and overstates a localised mode's participation ratio.", "columns": ["per cent of the modes", "their mean diffusivity in mm²/s", "per cent of the conductivity at 300 K", "their mean participation ratio at Γ", "per cent of the infrared intensity at Γ, by the Born charges of every cell"], "by_wavenumber_per_cm": {"0 to 50": [2.1, 0.887, 6.9, 0.19, 0.3], "50 to 100": [8.1, 0.496, 14.8, 0.24, 1.0], "100 to 150": [10.6, 0.401, 15.3, 0.28, 1.8], "150 to 200": [9.4, 0.368, 12.1, 0.33, 4.2], "200 to 250": [8.8, 0.3, 8.9, 0.36, 8.7], "250 to 300": [7.7, 0.266, 6.6, 0.35, 12.6], "300 to 350": [7.0, 0.286, 6.1, 0.35, 15.9], "350 to 400": [7.4, 0.318, 6.7, 0.33, 15.3], "400 to 450": [7.3, 0.31, 6.0, 0.33, 11.9], "450 to 500": [7.2, 0.291, 5.2, 0.32, 10.0], "500 to 550": [6.8, 0.273, 4.2, 0.28, 6.8], "550 to 600": [5.3, 0.268, 2.9, 0.28, 4.9], "600 to 650": [4.0, 0.268, 2.0, 0.27, 2.6], "650 to 700": [3.1, 0.259, 1.3, 0.23, 1.6], "700 to 750": [3.2, 0.149, 0.7, 0.15, 1.2], "750 to 800": [1.8, 0.076, 0.2, 0.07, 0.9], "800 to 850": [0.2, 0.027, 0.0, 0.03, 0.1], "850 to 900": [0.1, 0.045, 0.0, 0.02, 0.1]}}, "dielectric_response": {"method": "Perturbation theory in r²SCAN+rVV10 by our DFT code, on a shifted 2×2×2 mesh, with the ions' part from the harmonic modes at Γ. One soft mode can dominate that part in a cell, so these are medians over every cell.", "known_error": "These weren't themselves checked against measurements. In 356 oxide cells both constants were a median 2% above those of a method in VASP, whose static constant erred by about 25% against measured oxides. That one was 1.6 to 1.8 times too high for five of nine films with much La or Zr, and only 0.4 to 0.6 of the four highest measured constants, those of Nb₂O₅, SrTa₂O₆, LaLuO₃ and a bismuth borate.", "electronic_dielectric_constant": 4.22, "static_dielectric_constant": 21.0, "mean_born_charges_e": {"Hf": 4.82, "O": -2.47, "Y": 3.87}}, "notes_on_the_results": {"remarks": ["3 of the 6 melts showed Bragg peaks at first, and ended amorphous only when cooled again, faster."]}, "run_times": ["r²SCAN+rVV10 relaxation, perturbation theory with a field and Allen–Feldman sums in our DFT code, 6 runs (98 atoms): 727 to 823 s each on 16 vCPUs (AMD EPYC)."]}